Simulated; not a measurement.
{"step": "CH3NH2* → CH3NH* + H*", "face": "Rh(111)", "about": "Part of a network of reactions for the thermal atomic layer deposition of Rh on itself. The slab was cut from the crystal at rev-vdW-DF2's lattice (a = 3.811 Å), and is 6.6 Å thick, with its lowest 50% of atoms held. In rev-vdW-DF2's tests of this slab with Cl, CO and an adatom, a finer k-mesh than the energies' moved an energy of adsorption by up to 0.01 eV (0.6%), a wider cell (where the site was the same) by 0.04 eV (2.1%), and more held layers by 0.06 eV (3.0%), where the percentages are of those energies' mean size. The clean slab has no moment in rev-vdW-DF2, but r²SCAN+rVV10 has a magnetic state that is 3 meV an atom lower, which isn't used.", "method": "Plane-wave PAW DFT in our DFT code. rev-vdW-DF2 made the structures and vibrations, from starts that learned potentials proposed, and r²SCAN+rVV10, optB88-vdW and RPBE are single points on those structures. optB88-vdW is close kin to rev-vdW-DF2, so their agreement shows little, and RPBE has no dispersion, so it binds large fragments too weakly. A star marks what is adsorbed. Each fragment is alone in its cell on a clean face, where a film that grows is crowded and rough. Energies are electronic, with no zero-point energy unless they say so. The slab is Rh64, with its lowest 32 atoms held, in a cell of 1.01 nm² by 25 Å, with a dipole correction. Its k-mesh is 2×2 shifted for structures and 3×3 shifted for energies, which are extrapolated from a Gaussian smearing of 0.2 eV. Each energy had a search for lower electronic states. rev-vdW-DF2's also tested for a magnet, and the other methods have spin only where it found one. Wavenumbers are with the slab held still, so by the reduced mass the stretch of a bond to one of its atoms is too low, by up to about half where that atom is much the lighter. Reactants and products are each at their lowest found, and apart, from runs that aren't among those timed here. Free molecules and solids were relaxed in rev-vdW-DF2 too, in cells and meshes of their own, and each method has one cutoff for them and the slab. Atoms count as bonded within 1.22 times the sum of their covalent radii plus 0.1 Å, and hollows of different stacking aren't told apart.", "search": "The learned potential PET-MAD began 18 scans and 40 guesses with the bonds half made, and refined the lowest, which it also tried at 24 other places. Another learned potential climbed from 32 copies of the lowest tops. DFT tried 4 of the lowest paths, and a lower one may exist. Moves between sites and conformers are taken to be faster than the step. One calculator jumped between all these structures, which is the likely cause of any warning on its trajectory's energy.", "known_errors": ["Against 15 barriers of small molecules on Ru, Rh, Ir and NiAl, derived from measurements (three are those of functionals that match molecular beams, one of them RPBE), the mean absolute error was 0.41 eV (46% of the mean size) in rev-vdW-DF2, 0.50 (55%) in r²SCAN+rVV10, 0.35 (39%) in optB88-vdW and 0.16 (18%) in RPBE. On average rev-vdW-DF2 put the 7 from the gas 0.56 eV (77%) too low, the 5 splittings on the surface 0.29 eV (31%) too low and the 3 recombinations 0.28 eV (22%) too high. In rev-vdW-DF2, 29 differences between them of over 0.2 eV (0.87 on average) were 58% off, and 86% had the right sign. So rev-vdW-DF2 missed our pass mark (0.2 eV and 25%, with differences under 50% off and 85% right in sign). RPBE met it. Trends between faces are barely tested. No measured case had a halogen, a precursor or a large ligand, or was on Mo or a silicide.", "A random 162 steps were searched again on PET-MAD alone, about three times as hard and from another seed. In rev-vdW-DF2 its top was over 0.1 eV lower (about 14% of a typical barrier) in 24, and that much higher in 11. Only 10 of the lower ones were converged saddles that lead to the products, and those were at most 0.5 eV lower.", "As a test of the program alone, VASP made r²SCAN+rVV10 single points on the same structures for 1099 steps of smaller fragments without spin. Its barriers differed from our DFT code's by a mean 0.004 eV (0.6% of their mean size), and by at most 0.03."], "outcome": "The top is a saddle that was converged on DFT's forces, with a negative curvature along its mode. DFT relaxations from its two sides gave the structures before and after it. Those could stop at 0.05 eV/Å, so either may be a shelf and no true minimum.", "top_above_the_reactants_eV": {"rev-vdW-DF2": 1.31, "r²SCAN+rVV10": 1.38, "optB88-vdW": 1.36, "RPBE": 1.38, "range": "0.07 eV, 5% of their mean size (0.07 eV without RPBE)"}, "top_above_the_free_molecule_eV": {"rev-vdW-DF2": -0.04, "r²SCAN+rVV10": -0.12, "optB88-vdW": 0.0, "RPBE": 0.79, "range": "0.91 eV, 383% of their mean size (0.12 eV without RPBE)", "signs": "differ, but only by RPBE's"}, "reaction_energy_eV": {"rev-vdW-DF2": 0.11, "r²SCAN+rVV10": 0.03, "optB88-vdW": 0.17, "RPBE": 0.29, "range": "0.26 eV, 173% of their mean size (0.14 eV without RPBE)", "signs": "too near zero to tell"}, "rates": {"about": "By transition-state theory, at kT/h over the highest in free energy of the top and the two sides, with no tunnelling, diffusion or count of equivalent paths. Where two fragments meet, a constant is per site, and is to be multiplied by both coverages. The adsorbate's atoms vibrate harmonically on a rigid slab, with imaginary modes and those under 50 cm⁻¹ raised to that, which understates the entropy of what is loosely bound.", "°C": [200, 300, 400], "forward": {"rev-vdW-DF2_zero_point_change_to_the_top_eV": -0.28, "rev-vdW-DF2_prefactor_over_the_top_at_300_°C_per_s": "7.3e+12", "log10_rate_constant_per_s": {"rev-vdW-DF2": [1.8, 3.9, 5.3], "r²SCAN+rVV10": [1.1, 3.2, 4.8], "optB88-vdW": [1.3, 3.4, 4.9], "RPBE": [1.0, 3.2, 4.7], "range": [0.8, 0.7, 0.6], "range_without_RPBE": [0.7, 0.7, 0.5]}}, "backward": {"rev-vdW-DF2_zero_point_change_to_the_top_eV": -0.1, "rev-vdW-DF2_prefactor_over_the_top_at_300_°C_per_s": "5.1e+13", "log10_rate_constant_per_s": {"rev-vdW-DF2": [1.9, 4.0, 5.6], "r²SCAN+rVV10": [0.3, 2.8, 4.5], "optB88-vdW": [2.0, 4.1, 5.6], "RPBE": [3.0, 4.9, 6.3], "range": [2.7, 2.1, 1.8], "range_without_RPBE": [1.7, 1.3, 1.1]}}, "from_the_gas": {"about": "Of an ideal gas that is trapped at every collision, and then either leaves or takes this step, on 15 sites a nm².", "collisions_per_site_and_s_at_10_Pa": [14000.0, 13000.0, 12000.0], "log10_chance_per_collision": {"rev-vdW-DF2": [-1.4, -1.6, -1.8], "r²SCAN+rVV10": [-0.6, -0.9, -1.1], "optB88-vdW": [-1.7, -1.9, -2.0], "RPBE": [-10.2, -8.9, -8.0], "range": [9.6, 8.0, 6.9], "range_without_RPBE": [1.1, 1.0, 0.9]}}}, "in_rev-vdW-DF2": {"apart": {"CH3NH2*": "N to 1 Rh", "CH3NH*": "N to 2 Rh", "H*": "H to 3 Rh"}, "along_the_path": {"before": {"eV_against_the_top_on_the_structures_mesh": -1.29, "parting_N5–H7_Å": 1.03, "bonded": "N to 1 Rh"}, "top": {"eV_against_the_top_on_the_structures_mesh": 0.0, "parting_N5–H7_Å": 1.65, "bonded": "N to 1 Rh; H to 2 Rh"}, "after": {"eV_against_the_top_on_the_structures_mesh": -1.2, "parting_N5–H7_Å": 4.38, "bonded": "N to 2 Rh; H to 3 Rh"}}, "at_the_top": {"bonds_to_the_slab_Å": {"N5–Rh(s)": [2.0], "H7–Rh(s)": [1.85, 1.91]}, "own_bonds_Å": {"C1–H2": 1.1, "C1–H3": 1.1, "C1–H4": 1.1, "C1–N5": 1.45, "N5–H6": 1.02}, "bader_charge_e": -0.11, "bader_charges_e": {"C1": 0.34, "H2": 0.02, "H3": 0.03, "H4": 0.02, "N5": -0.91, "H6": 0.37, "H7": 0.03}, "work_function_eV": {"clean": 5.43, "with_it": 4.76}, "d_band_centre_of_the_bonded_atoms_when_clean_eV": -1.77, "largest_move_of_a_slab_atom_Å": 0.12, "wavenumbers_cm-1": "978i 72 82 154 189 245 443 487 625 874 1014 1036 1048 1283 1378 1407 1420 2886 2942 2964 3385", "structure_Å": "C1 0.00 0.00 3.02; H2 -0.12 0.66 3.90; H3 0.00 -1.05 3.35; H4 0.98 0.20 2.56; N5 -1.05 0.24 2.04; H6 -1.99 0.27 2.46; H7 -0.96 1.69 1.26; Rh(s) -0.99 -0.28 0.11; Rh(s) -2.35 2.13 0.03; Rh(s) 0.35 2.13 0.03"}}, "notes": ["No barrier was sought between the gas and its adsorbed state."], "run_times": ["a search for a fragment's poses with the learned potential PET-MAD (71 atoms): 203 s on 16 vCPUs (AMD EPYC).", "a search for a step's saddles with the learned potential PET-MAD (71 atoms): 1,114 s on 16 vCPUs (AMD EPYC).", "rev-vdW-DF2 search for a saddle and its ends in our DFT code, with the learned potential PET-MAD choosing the steps, 2 runs (71 atoms): 714 to 1,449 s each on 16 vCPUs (AMD EPYC, Intel Xeon).", "rev-vdW-DF2 relaxation of a slab in our DFT code (64 atoms): 27 s on 16 vCPUs (AMD EPYC).", "rev-vdW-DF2 single point on a slab in our DFT code, with a search for lower electronic states, 3 runs (64 to 71 atoms): 18 to 400 s each on 16 vCPUs (AMD EPYC).", "r²SCAN+rVV10 single point on a slab in our DFT code, with a search for lower electronic states, 2 runs (64 to 71 atoms): 101 to 214 s each on 16 vCPUs (AMD EPYC).", "optB88-vdW single point on a slab in our DFT code, with a search for lower electronic states, 2 runs (64 to 71 atoms): 40 to 91 s each on 16 vCPUs (AMD EPYC).", "RPBE single point on a slab in our DFT code, with a search for lower electronic states, 2 runs (64 to 71 atoms): 29 to 64 s each on 16 vCPUs (AMD EPYC).", "searches for saddles and their ends with a learned potential, and not DFT (71 atoms): 17 s on one shared H100.", "rev-vdW-DF2 force constants of an adsorbate by finite differences in our DFT code, 2 runs (71 atoms): 348 to 455 s each on 16 vCPUs (AMD EPYC)."]}